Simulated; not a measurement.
{"formula": "Bi3Ru3O11", "space_group": "Pn-3", "property": "vacancy", "of": {"defect": "Ru vacancy", "charge": 0}, "method": {"name": "r²SCAN supercell, relaxed in a fixed cell", "program": "dft", "known_error": "In 25 pure metals the vacancy's energy was 0.3 eV from the measured one on average and up to 1.1 eV off; no alloy or metallic compound was checked, and of magnetic compounds only two oxides, whose O vacancies were 0.3 and 0.9 eV too high."}, "notes": ["The values leave out spin–orbit coupling.", "The remaining notes are on the crystal's structure and ground state.", "Without a U, r²SCAN can turn an insulating oxide or halide with moments into a metal.", "The magnetic orders were compared without spin–orbit coupling, which is strong on Ru, and can change which is lowest.", "r²SCAN can give a metal moments that are too large, or that the real one lacks, and can choose the wrong order."], "caution": "Some of these results are doubtful; see the notes after them.", "values": {"formation_energy_with_its_atom_put_in_its_element_eV": null, "element_as": null, "change_of_net_moment_muB": null}, "structure": {"origin_choice": 2, "cell": {"a": 9.312}, "sites": [["Bi", "4b", 0, 0, 0], ["Bi", "8e", 0.3837, 0.3837, 0.3837], ["Ru", "12g", 0.113, 0.75, 0.25], ["O", "8e", 0.1475, 0.1475, 0.1475], ["O", "12f", 0.59, 0.25, 0.25], ["O", "24h", 0.0364, 0.1002, 0.7561]], "relaxed_in": "r²SCAN", "starting_structure": "a measured one from the Crystallography Open Database"}, "ground_state": {"method": "r²SCAN", "program": "dft", "energy_above_hull_meV_per_atom": 0, "magnetic_order": "ferrimagnetic", "kind_of_order_is_decided_in_this_method": false}, "notes_on_the_results": {"notes": ["Those differ slightly, which adds to the error of any difference between the runs, and can by itself fail a check.", "Its energy isn't settled. With the atom put back, the supercell doesn't return to the crystal's state, but stays 0.39 eV above it. It changes the moments of atoms over 5.0 Å away by up to 1.8 μB, so the supercell has left the crystal's magnetic state. In a supercell of 68 atoms that repeats every 9.3 Å, the calculation gave 3.06 eV for the vacancy on Ru, against hcp Ru (space group P6_3/mmc). Relaxed again without the vacancy, the supercell stays 0.39 eV above the undistorted crystal, so the vacancy is set against the undistorted one, with only 0.05 eV taken off for that. The cell's net moment changed by −3.90 μB. A lone vacancy's energy in this crystal may be very different, so nothing here counts as a value. A learned potential (PET-OMat) gave DFT its first guess.", "The remaining notes are on the crystal's structure and ground state.", "One compound that might be among its lowest competing phases, Bi₁₅Ru₁₆O₅₅ (from the Materials Project, space group Cm, with 172 atoms in its primitive cell), went uncalculated, so the energy above the hull may be too low.", "The magnetic order is undecided, since the lowest states are too close to rank with confidence.", "In its magnetic order, a distortion shifts atoms by up to 0.03 Å, which is averaged out in the structure that is given."]}, "run_times": {"this_property": ["The learned potential PET-OMat, relaxations of a supercell with a vacancy (67 atoms, 2 defect positions): 77 s on 16 vCPUs (Intel Xeon).", "r²SCAN relaxation in a fixed cell, 2 runs (67 atoms, 3×3×3 k-mesh, spin-polarised): 1.8 h (29 steps) and 1.8 h (28 steps) on 16 vCPUs (AMD EPYC).", "r²SCAN relaxation in a fixed cell (67 atoms, 3×3×3 k-mesh, spin-polarised, 31 steps): 4.8 h on 32 vCPUs (AMD EPYC).", "r²SCAN relaxation in a fixed cell, with its SCF unconverged (67 atoms, 3×3×3 k-mesh, spin-polarised, 7 steps): 63 min on 16 vCPUs (AMD EPYC).", "r²SCAN single point, 2 runs (68 atoms, spin-polarised): 33 s (3×3×3 k-mesh) and 3.2 min (196 k-points) on 16 vCPUs (AMD EPYC).", "r²SCAN single point, 6 runs (spin-polarised): from 2.1 min (67 atoms, 3×3×3 k-mesh) to 16 min (67 atoms, 196 k-points) on 16 vCPUs, summing to 57 min.", "r²SCAN relaxation in a fixed cell, 3 runs (3×3×3 k-mesh, spin-polarised): from 8.3 min (68 atoms, 17 steps) to 17 min (67 atoms, 35 steps) on 16 vCPUs (AMD EPYC), summing to 34 min.", "Together these used 253 vCPU-hours.", "Its runs, timed or not, include those on the perfect crystal, but not any shared ones behind its element's energy."]}}